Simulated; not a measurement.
{"material": "amorphous Si₀.₈Al₀.₂O₀.₇₆N₀.₇₆ on GaN", "family": "amorphous insulators on GaN and silicon carbide", "design": {"channel": "GaN", "host": "Si", "guest": "Al", "share": 0.2, "nitrogen": 0.5}, "what": "one periodic stack of amorphous Si₀.₈Al₀.₂O₀.₇₆N₀.₇₆ and GaN(0001), with two interfaces", "formula": "Al11Ga120H18N165O46Si44", "method": "Quenched from the melt with the learned potential PET-MAD, and partly relaxed in r²SCAN with the channel's inner planes held. The barriers use this stack's line-up, HSE06 edges for the channel, and dielectric-dependent PBE0 edges for the vibrating glass. The channel is two mirrored halves, whose backs are capped with hydrogen and face each other across a gap.", "check_against_measurements": {"summary": "Barriers for holes were compared with 18 photoemission values from three groups, mostly of simple oxides on GaN. A change of insulator within one group's values was 0.63 eV off, against 1.03 eV for predicting no change, but among the metal oxides alone it was hardly better than predicting no change. Barriers for electrons failed the same check (1.6 eV off, no better than no change), and oxynitrides, the interface's own dipole and the other properties are unchecked.", "properties": {"barrier for holes": {"bar": "missed, with an error in a change of 0.63 eV, where 0.5 was allowed and predicting no change gives 1.03", "least_change_taken_as_resolved": "0.65 eV"}}, "failed": {"barrier for electrons": "an error in a change of 1.63 eV, against a bar of 0.50 and 1.60 for predicting no change"}}, "known_limit": "Against 12 measured cases on GaN and SiC, ten of this method's conduction edges were within about 0.8 eV, as often high as low. MgO's was about 3 eV too low, and that of an oxide of Al and Ti 1.5 eV too high. So a change in the barrier for electrons between insulators was no better than predicting none.", "caveats": ["By our own rule, a cell is partly crystallised if its cations' strongest Bragg peak is over half a perfect crystal's. Glassy ones have 0.15 to 0.4 of it, and some lie between.", "The hybrid's gaps of these glasses can miss those of real films by about 2 eV either way. Silica's is 9.9 eV against a measured 8.9 (Afanas'ev and Stesmans, 2000), and MgO's barriers on GaN are 2.3 eV for holes and 0.1 for electrons, against a measured 1.2 and 2.8 (Supardan and colleagues, 2019)."], "against_photoemission": "This very pair wasn't compared. In the check's SiO₂ on GaN, the barrier for holes is within 0.1 eV of the median of 2 series of measurements (whose values span 1.2 eV). In the check's Si₃N₄ on GaN, the barrier for holes is 0.53 eV above one group's measured value. Nitrogen moves the valence edge, and this design may miss by another amount.", "quench_ps": 13.8, "partly_crystallised": false, "strongest_bragg_peak_of_the_cations": 0.279, "barriers_ev": {"electrons": 3.546, "holes": -0.587}, "r2scan_gap_at_one_k_point_ev": 0.316, "largest_force_left_ev_angstrom": 0.078, "structure_from_learned_potential": {"lattice_angstrom": [[9.567, 5.524, 0.0], [-9.567, 5.524, 0.0], [0.0, 0.0, 48.217]], "sites_fractional": [["Ga", 0.0021, 0.5146, 0.5812], ["Ga", 0.1765, 0.8411, 0.5781], ["Ga", 0.0115, 0.0126, 0.5795], ["Ga", 0.1726, 0.3395, 0.5817], ["Ga", 0.3336, 0.6646, 0.5815], ["Ga", 0.3415, 0.1691, 0.5798], ["Ga", 0.5086, 0.5127, 0.5815], ["Ga", 0.6717, 0.846, 0.5818], ["Ga", 0.5042, 0.0012, 0.582], ["Ga", 0.666, 0.3365, 0.5834], ["Ga", 0.8342, 0.6777, 0.5772], ["Ga", 0.843, 0.1854, 0.584], ["N", 0.1708, 0.6723, 0.5677], ["N", 0.3425, 0.0044, 0.5666], ["N", 0.1767, 0.1763, 0.5671], ["N", 0.3383, 0.5019, 0.5681], ["N", 0.4999, 0.8331, 0.5686], ["N", 0.5051, 0.3423, 0.5691], ["N", 0.673, 0.6811, 0.5673], ["N", 0.8436, 0.0151, 0.5692], ["N", 0.6711, 0.1714, 0.5698], ["N", 0.8306, 0.5062, 0.5686], ["N", 0.0064, 0.8412, 0.5685], ["N", 0.0093, 0.349, 0.5687], ["Ga", 0.1673, 0.6663, 0.5273], ["Ga", 0.3355, 0.001, 0.5267], ["Ga", 0.1685, 0.1688, 0.5271], ["Ga", 0.3336, 0.4997, 0.5278], ["Ga", 0.4996, 0.8331, 0.528], ["Ga", 0.5012, 0.335, 0.5282], ["Ga", 0.6663, 0.6683, 0.5269], ["Ga", 0.8343, 0.0025, 0.5283], ["Ga", 0.6676, 0.1671, 0.5286], ["Ga", 0.8324, 0.4992, 0.5275], ["Ga", 0.0011, 0.8348, 0.5268], ["Ga", 0.0012, 0.3348, 0.5281], ["N", 0.0, 0.5, 0.5148], ["N", 0.1667, 0.8333, 0.5148], ["N", 0.0, 0.0, 0.5148], ["N", 0.1667, 0.3333, 0.5148], ["N", 0.3333, 0.6667, 0.5148], ["N", 0.3333, 0.1667, 0.5148], ["N", 0.5, 0.5, 0.5148], ["N", 0.6667, 0.8333, 0.5148], ["N", 0.5, 0.0, 0.5148], ["N", 0.6667, 0.3333, 0.5148], ["N", 0.8333, 0.6667, 0.5148], ["N", 0.8333, 0.1667, 0.5148], ["Ga", 0.0, 0.5, 0.4742], ["Ga", 0.1667, 0.8333, 0.4742], ["Ga", 0.0, 0.0, 0.4742], ["Ga", 0.1667, 0.3333, 0.4742], ["Ga", 0.3333, 0.6667, 0.4742], ["Ga", 0.3333, 0.1667, 0.4742], ["Ga", 0.5, 0.5, 0.4742], ["Ga", 0.6667, 0.8333, 0.4742], ["Ga", 0.5, 0.0, 0.4742], ["Ga", 0.6667, 0.3333, 0.4742], ["Ga", 0.8333, 0.6667, 0.4742], ["Ga", 0.8333, 0.1667, 0.4742], ["N", 0.1667, 0.6667, 0.4609], ["N", 0.3333, 1.0, 0.4609], ["N", 0.1667, 0.1667, 0.4609], ["N", 0.3333, 0.5, 0.4609], ["N", 0.5, 0.8333, 0.4609], ["N", 0.5, 0.3333, 0.4609], ["N", 0.6667, 0.6667, 0.4609], ["N", 0.8333, 1.0, 0.4609], ["N", 0.6667, 0.1667, 0.4609], ["N", 0.8333, 0.5, 0.4609], ["N", 0.0, 0.8333, 0.4609], ["N", 1.0, 0.3333, 0.4609], ["Ga", 0.1667, 0.6667, 0.4203], ["Ga", 0.3333, 1.0, 0.4203], ["Ga", 0.1667, 0.1667, 0.4203], ["Ga", 0.3333, 0.5, 0.4203], ["Ga", 0.5, 0.8333, 0.4203], ["Ga", 0.5, 0.3333, 0.4203], ["Ga", 0.6667, 0.6667, 0.4203], ["Ga", 0.8333, 1.0, 0.4203], ["Ga", 0.6667, 0.1667, 0.4203], ["Ga", 0.8333, 0.5, 0.4203], ["Ga", 0.0, 0.8333, 0.4203], ["Ga", 1.0, 0.3333, 0.4203], ["N", 0.0, 0.5, 0.407], ["N", 0.1667, 0.8333, 0.407], ["N", 0.0, 0.0, 0.407], ["N", 0.1667, 0.3333, 0.407], ["N", 0.3333, 0.6667, 0.407], ["N", 0.3333, 0.1667, 0.407], ["N", 0.5, 0.5, 0.407], ["N", 0.6667, 0.8333, 0.407], ["N", 0.5, 0.0, 0.407], ["N", 0.6667, 0.3333, 0.407], ["N", 0.8333, 0.6667, 0.407], ["N", 0.8333, 0.1667, 0.407], ["Ga", 0.0, 0.5, 0.3664], ["Ga", 0.1667, 0.8333, 0.3664], ["Ga", 0.0, 0.0, 0.3664], ["Ga", 0.1667, 0.3333, 0.3664], ["Ga", 0.3333, 0.6667, 0.3664], ["Ga", 0.3333, 0.1667, 0.3664], ["Ga", 0.5, 0.5, 0.3664], ["Ga", 0.6667, 0.8333, 0.3664], ["Ga", 0.5, 0.0, 0.3664], ["Ga", 0.6667, 0.3333, 0.3664], ["Ga", 0.8333, 0.6667, 0.3664], ["Ga", 0.8333, 0.1667, 0.3664], ["N", 0.1667, 0.6667, 0.3532], ["N", 0.3333, 1.0, 0.3532], ["N", 0.1667, 0.1667, 0.3532], ["N", 0.3333, 0.5, 0.3532], ["N", 0.5, 0.8333, 0.3532], ["N", 0.5, 0.3333, 0.3532], ["N", 0.6667, 0.6667, 0.3532], ["N", 0.8333, 1.0, 0.3532], ["N", 0.6667, 0.1667, 0.3532], ["N", 0.8333, 0.5, 0.3532], ["N", 0.0, 0.8333, 0.3532], ["N", 1.0, 0.3333, 0.3532], ["H", 0.3333, 1.0, 0.332], ["H", 0.1667, 0.1667, 0.332], ["H", 0.3333, 0.5, 0.332], ["H", 0.5, 0.8333, 0.332], ["H", 0.6667, 0.6667, 0.332], ["H", 0.6667, 0.1667, 0.332], ["H", 0.8333, 0.5, 0.332], ["H", 0.0, 0.8333, 0.332], ["H", 1.0, 0.3333, 0.332], ["Ga", 0.999, 0.4949, 0.002], ["Ga", 0.1611, 0.8244, 0.9987], ["Ga", 0.9934, 0.9908, 0.9999], ["Ga", 0.1646, 0.322, 0.0029], ["Ga", 0.332, 0.6588, 0.002], ["Ga", 0.3278, 0.1583, 0.0017], ["Ga", 0.5015, 0.497, 0.9981], ["Ga", 0.6658, 0.8374, 0.0003], ["Ga", 0.4848, 0.9857, 0.9958], ["Ga", 0.6644, 0.335, 0.9977], ["Ga", 0.8311, 0.6674, 0.0003], ["Ga", 0.8255, 0.1605, 0.0063], ["N", 0.163, 0.6582, 0.0143], ["N", 0.3274, 0.9907, 0.0133], ["N", 0.1599, 0.1565, 0.0153], ["N", 0.3328, 0.4908, 0.0128], ["N", 0.4977, 0.8309, 0.0133], ["N", 0.498, 0.329, 0.0126], ["N", 0.664, 0.6674, 0.0131], ["N", 0.8335, 0.9995, 0.0152], ["N", 0.6564, 0.1609, 0.0109], ["N", 0.8343, 0.4996, 0.0129], ["N", 0.9981, 0.8274, 0.0133], ["N", 0.997, 0.3282, 0.0138], ["Ga", 0.1664, 0.6666, 0.0544], ["Ga", 0.3327, 0.9981, 0.0534], ["Ga", 0.1658, 0.1645, 0.0548], ["Ga", 0.3347, 0.4993, 0.0539], ["Ga", 0.5004, 0.8343, 0.0536], ["Ga", 0.4998, 0.3332, 0.0533], ["Ga", 0.666, 0.6667, 0.0536], ["Ga", 0.834, 0.9986, 0.0552], ["Ga", 0.6623, 0.1657, 0.0534], ["Ga", 0.8333, 0.5004, 0.0539], ["Ga", 0.0005, 0.8326, 0.0537], ["Ga", 0.0008, 0.3339, 0.0552], ["N", 0.0, 0.5, 0.0671], ["N", 0.1667, 0.8333, 0.0671], ["N", 0.0, 0.0, 0.0671], ["N", 0.1667, 0.3333, 0.0671], ["N", 0.3333, 0.6667, 0.0671], ["N", 0.3333, 0.1667, 0.0671], ["N", 0.5, 0.5, 0.0671], ["N", 0.6667, 0.8333, 0.0671], ["N", 0.5, 0.0, 0.0671], ["N", 0.6667, 0.3333, 0.0671], ["N", 0.8333, 0.6667, 0.0671], ["N", 0.8333, 0.1667, 0.0671], ["Ga", 0.0, 0.5, 0.1077], ["Ga", 0.1667, 0.8333, 0.1077], ["Ga", 0.0, 0.0, 0.1077], ["Ga", 0.1667, 0.3333, 0.1077], ["Ga", 0.3333, 0.6667, 0.1077], ["Ga", 0.3333, 0.1667, 0.1077], ["Ga", 0.5, 0.5, 0.1077], ["Ga", 0.6667, 0.8333, 0.1077], ["Ga", 0.5, 0.0, 0.1077], ["Ga", 0.6667, 0.3333, 0.1077], ["Ga", 0.8333, 0.6667, 0.1077], ["Ga", 0.8333, 0.1667, 0.1077], ["N", 0.1667, 0.6667, 0.121], ["N", 0.3333, 1.0, 0.121], ["N", 0.1667, 0.1667, 0.121], ["N", 0.3333, 0.5, 0.121], ["N", 0.5, 0.8333, 0.121], ["N", 0.5, 0.3333, 0.121], ["N", 0.6667, 0.6667, 0.121], ["N", 0.8333, 1.0, 0.121], ["N", 0.6667, 0.1667, 0.121], ["N", 0.8333, 0.5, 0.121], ["N", 0.0, 0.8333, 0.121], ["N", 1.0, 0.3333, 0.121], ["Ga", 0.1667, 0.6667, 0.1616], ["Ga", 0.3333, 1.0, 0.1616], ["Ga", 0.1667, 0.1667, 0.1616], ["Ga", 0.3333, 0.5, 0.1616], ["Ga", 0.5, 0.8333, 0.1616], ["Ga", 0.5, 0.3333, 0.1616], ["Ga", 0.6667, 0.6667, 0.1616], ["Ga", 0.8333, 1.0, 0.1616], ["Ga", 0.6667, 0.1667, 0.1616], ["Ga", 0.8333, 0.5, 0.1616], ["Ga", 0.0, 0.8333, 0.1616], ["Ga", 1.0, 0.3333, 0.1616], ["N", 0.0, 0.5, 0.1749], ["N", 0.1667, 0.8333, 0.1749], ["N", 0.0, 0.0, 0.1749], ["N", 0.1667, 0.3333, 0.1749], ["N", 0.3333, 0.6667, 0.1749], ["N", 0.3333, 0.1667, 0.1749], ["N", 0.5, 0.5, 0.1749], ["N", 0.6667, 0.8333, 0.1749], ["N", 0.5, 0.0, 0.1749], ["N", 0.6667, 0.3333, 0.1749], ["N", 0.8333, 0.6667, 0.1749], ["N", 0.8333, 0.1667, 0.1749], ["Ga", 0.0, 0.5, 0.2155], ["Ga", 0.1667, 0.8333, 0.2155], ["Ga", 0.0, 0.0, 0.2155], ["Ga", 0.1667, 0.3333, 0.2155], ["Ga", 0.3333, 0.6667, 0.2155], ["Ga", 0.3333, 0.1667, 0.2155], ["Ga", 0.5, 0.5, 0.2155], ["Ga", 0.6667, 0.8333, 0.2155], ["Ga", 0.5, 0.0, 0.2155], ["Ga", 0.6667, 0.3333, 0.2155], ["Ga", 0.8333, 0.6667, 0.2155], ["Ga", 0.8333, 0.1667, 0.2155], ["N", 0.1667, 0.6667, 0.2287], ["N", 0.3333, 1.0, 0.2287], ["N", 0.1667, 0.1667, 0.2287], ["N", 0.3333, 0.5, 0.2287], ["N", 0.5, 0.8333, 0.2287], ["N", 0.5, 0.3333, 0.2287], ["N", 0.6667, 0.6667, 0.2287], ["N", 0.8333, 1.0, 0.2287], ["N", 0.6667, 0.1667, 0.2287], ["N", 0.8333, 0.5, 0.2287], ["N", 0.0, 0.8333, 0.2287], ["N", 1.0, 0.3333, 0.2287], ["H", 0.3333, 1.0, 0.2499], ["H", 0.1667, 0.1667, 0.2499], ["H", 0.3333, 0.5, 0.2499], ["H", 0.5, 0.8333, 0.2499], ["H", 0.6667, 0.6667, 0.2499], ["H", 0.6667, 0.1667, 0.2499], ["H", 0.8333, 0.5, 0.2499], ["H", 0.0, 0.8333, 0.2499], ["H", 1.0, 0.3333, 0.2499], ["N", 0.7035, 0.5535, 0.9122], ["O", 0.9707, 0.5574, 0.6186], ["O", 0.6489, 0.1324, 0.769], ["N", 0.517, 0.7399, 0.7128], ["O", 0.0365, 0.7175, 0.6667], ["N", 0.4717, 0.9701, 0.6221], ["Si", 0.2818, 0.9711, 0.7325], ["Al", 0.8233, 0.3666, 0.7038], ["Si", 0.7259, 0.059, 0.7828], ["O", 0.5392, 0.5056, 0.9606], ["O", 0.8034, 0.3704, 0.7959], ["O", 0.578, 0.3144, 0.7566], ["N", 0.2784, 0.2166, 0.667], ["Si", 0.0817, 0.9644, 0.8187], ["N", 0.229, 0.5335, 0.8716], ["Si", 0.5308, 0.0485, 0.9325], ["O", 0.2539, 0.7074, 0.689], ["Si", 0.2896, 0.7703, 0.9503], ["O", 0.3169, 0.6528, 0.9647], ["Al", 0.7821, 0.0393, 0.9362], ["O", 0.6861, 0.4052, 0.708], ["N", 0.6613, 0.9674, 0.8149], ["Al", 0.057, 0.8156, 0.7667], ["O", 0.1772, 0.8454, 0.6177], ["O", 0.1644, 0.1452, 0.9196], ["Si", 0.321, 0.37, 0.6851], ["N", 0.4413, 0.4128, 0.7098], ["O", 0.8395, 0.3972, 0.913], ["Si", 0.5971, 0.8424, 0.8985], ["O", 0.9427, 0.1866, 0.9264], ["Si", 0.1524, 0.4963, 0.6983], ["O", 0.9665, 0.3878, 0.9573], ["N", 0.179, 0.3165, 0.625], ["O", 0.632, 0.3396, 0.8791], ["Si", 0.2279, 0.1273, 0.8538], ["N", 0.0063, 0.3826, 0.8409], ["Al", 0.0046, 0.7261, 0.6328], ["N", 0.608, 0.5592, 0.7473], ["Al", 0.3637, 0.7489, 0.7201], ["N", 0.7005, 0.1474, 0.9445], ["Si", 0.643, 0.3462, 0.6535], ["N", 0.2668, 0.5485, 0.7269], ["Si", 0.7988, 0.8628, 0.6421], ["Si", 0.5455, 0.5605, 0.7786], ["Si", 0.0024, 0.5022, 0.747], ["O", 0.0265, 0.6503, 0.7568], ["Si", 0.4543, 0.5397, 0.8311], ["O", 0.2838, 0.6065, 0.6176], ["N", 0.2424, 0.2965, 0.7618], ["Si", 0.2667, 0.6014, 0.8374], ["Si", 0.2091, 0.8443, 0.8319], ["Si", 0.3595, 0.132, 0.682], ["N", 0.3245, 0.127, 0.6181], ["O", 0.6622, 0.7044, 0.7944], ["N", 0.8984, 0.2459, 0.6221], ["N", 0.201, 0.0018, 0.7588], ["N", 0.4151, 0.3574, 0.9034], ["Si", 0.4772, 0.2499, 0.8925], ["N", 0.4345, 0.6913, 0.8268], ["Si", 0.7081, 0.3027, 0.7687], ["Si", 0.0598, 0.3253, 0.9409], ["Si", 0.7759, 0.4709, 0.8922], ["N", 0.8988, 0.5588, 0.8686], ["N", 0.7507, 0.8855, 0.9132], ["Al", 0.2884, 0.3082, 0.8], ["N", 0.477, 0.447, 0.8051], ["N", 0.0106, 0.4887, 0.7113], ["Al", 0.5445, 0.5379, 0.8949], ["O", 0.8066, 0.6808, 0.9607], ["Si", 0.2876, 0.5838, 0.9049], ["Si", 0.1465, 0.3665, 0.8546], ["Si", 0.555, 0.5778, 0.65], ["N", 0.2015, 0.417, 0.9192], ["Si", 0.5784, 0.414, 0.7294], ["Al", 0.9365, 0.4113, 0.6412], ["Si", 0.2297, 0.4504, 0.7577], ["O", 0.6591, 0.321, 0.6209], ["N", 0.1465, 0.9445, 0.8508], ["N", 0.2911, 0.9642, 0.667], ["Al", 0.8223, 0.8382, 0.9451], ["N", 0.6776, 0.7386, 0.6646], ["N", 0.9032, 0.8336, 0.7571], ["Si", 0.6439, 0.8247, 0.6916], ["O", 0.3784, 0.1672, 0.8662], ["Si", 0.1777, 0.804, 0.6839], ["Si", 0.7977, 0.3258, 0.9431], ["Si", 0.6823, 0.5233, 0.9472], ["Si", 0.3252, 0.9813, 0.6323], ["O", 0.042, 0.0915, 0.7315], ["Si", 0.2419, 0.2941, 0.9037], ["O", 0.5369, 0.9403, 0.9099], ["O", 0.6111, 0.4717, 0.6566], ["N", 0.3828, 0.5098, 0.6612], ["O", 0.1674, 0.3531, 0.6921], ["N", 0.9897, 0.9786, 0.9605], ["Si", 0.2294, 0.1885, 0.6335], ["N", 0.1537, 0.6657, 0.8361], ["O", 0.1102, 0.4784, 0.6582], ["N", 0.1115, 0.8438, 0.8035], ["O", 0.5919, 0.8713, 0.8652], ["O", 0.5211, 0.208, 0.6692], ["N", 0.9031, 0.9221, 0.8148], ["Si", 0.5158, 0.864, 0.8356], ["O", 0.263, 0.7057, 0.9179], ["O", 0.8806, 0.7872, 0.6253], ["Al", 0.4656, 0.5743, 0.7284], ["N", 0.6882, 0.8939, 0.6198], ["O", 0.4713, 0.6617, 0.9038], ["Si", 0.5905, 0.9428, 0.6388], ["N", 0.712, 0.3947, 0.9602], ["O", 0.0572, 0.0736, 0.6182], ["O", 0.8388, 0.2157, 0.694], ["N", 0.3282, 0.129, 0.7166], ["O", 0.4777, 0.1422, 0.9157], ["O", 0.5373, 0.5554, 0.859], ["O", 0.3875, 0.9035, 0.8334], ["O", 0.8318, 0.3683, 0.7447], ["O", 0.1503, 0.7677, 0.9622], ["Si", 0.2015, 0.1427, 0.7434], ["N", 0.4278, 0.938, 0.9576], ["Si", 0.885, 0.9592, 0.738], ["Si", 0.8089, 0.0673, 0.6843], ["O", 0.2857, 0.1404, 0.9651], ["N", 0.1696, 0.2394, 0.8703], ["Si", 0.8378, 0.0285, 0.8188], ["N", 0.7684, 0.9546, 0.7644], ["N", 0.632, 0.9603, 0.6723], ["N", 0.9011, 0.0402, 0.657], ["O", 0.8035, 0.3902, 0.6645], ["O", 0.4009, 0.5719, 0.7677], ["O", 0.1487, 0.8504, 0.7134], ["Si", 0.9885, 0.1691, 0.633], ["Al", 0.9561, 0.3566, 0.8024], ["N", 0.1934, 0.1451, 0.8192], ["N", 0.26, 0.4386, 0.8265], ["N", 0.7986, 0.9439, 0.7073], ["N", 0.89, 0.1692, 0.7996], ["Si", 0.1425, 0.1166, 0.9522], ["O", 0.1299, 0.2667, 0.9647], ["N", 0.0809, 0.4415, 0.771], ["Si", 0.8019, 0.837, 0.7827], ["Si", 0.0113, 0.5325, 0.8534], ["Si", 0.2481, 0.4892, 0.6405], ["O", 0.7162, 0.8968, 0.9641], ["O", 0.5458, 0.5831, 0.6166], ["O", 0.3792, 0.9006, 0.7348]]}, "structure_after_r2scan": {"lattice_angstrom": [[9.567, 5.524, 0.0], [-9.567, 5.524, 0.0], [0.0, 0.0, 48.217]], "sites_fractional": [["Ga", 0.9993, 0.5108, 0.5816], ["Ga", 0.174, 0.8379, 0.5786], ["Ga", 0.0091, 0.0092, 0.5797], ["Ga", 0.1706, 0.3358, 0.5824], ["Ga", 0.3315, 0.6611, 0.582], ["Ga", 0.339, 0.1648, 0.5804], ["Ga", 0.5066, 0.5089, 0.5818], ["Ga", 0.6686, 0.8418, 0.5821], ["Ga", 0.5018, 0.9978, 0.5826], ["Ga", 0.6643, 0.334, 0.5842], ["Ga", 0.832, 0.6774, 0.5802], ["Ga", 0.8402, 0.1807, 0.5843], ["N", 0.1687, 0.6691, 0.5679], ["N", 0.3405, 0.0009, 0.5667], ["N", 0.1747, 0.1733, 0.5673], ["N", 0.3363, 0.4985, 0.5682], ["N", 0.4975, 0.8301, 0.5687], ["N", 0.5027, 0.3383, 0.5693], ["N", 0.6714, 0.6781, 0.5675], ["N", 0.8412, 0.0113, 0.5692], ["N", 0.6689, 0.1685, 0.5699], ["N", 0.8284, 0.5054, 0.5691], ["N", 0.0044, 0.8385, 0.5685], ["N", 0.0073, 0.3458, 0.569], ["Ga", 0.1671, 0.666, 0.5277], ["Ga", 0.3352, 0.0005, 0.5271], ["Ga", 0.1683, 0.1686, 0.5274], ["Ga", 0.3334, 0.4992, 0.5281], ["Ga", 0.4993, 0.8327, 0.5283], ["Ga", 0.501, 0.3345, 0.5286], ["Ga", 0.6669, 0.6683, 0.5275], ["Ga", 0.834, 0.0021, 0.5285], ["Ga", 0.6672, 0.1668, 0.529], ["Ga", 0.8318, 0.4998, 0.5283], ["Ga", 0.0002, 0.8339, 0.5274], ["Ga", 0.0011, 0.3347, 0.5285], ["N", 0.0, 0.5, 0.5148], ["N", 0.1667, 0.8333, 0.5148], ["N", 0.0, 0.0, 0.5148], ["N", 0.1667, 0.3333, 0.5148], ["N", 0.3333, 0.6667, 0.5148], ["N", 0.3333, 0.1667, 0.5148], ["N", 0.5, 0.5, 0.5148], ["N", 0.6667, 0.8333, 0.5148], ["N", 0.5, 0.0, 0.5148], ["N", 0.6667, 0.3333, 0.5148], ["N", 0.8333, 0.6667, 0.5148], ["N", 0.8333, 0.1667, 0.5148], ["Ga", 0.0, 0.5, 0.4742], ["Ga", 0.1667, 0.8333, 0.4742], ["Ga", 0.0, 0.0, 0.4742], ["Ga", 0.1667, 0.3333, 0.4742], ["Ga", 0.3333, 0.6667, 0.4742], ["Ga", 0.3333, 0.1667, 0.4742], ["Ga", 0.5, 0.5, 0.4742], ["Ga", 0.6667, 0.8333, 0.4742], ["Ga", 0.5, 0.0, 0.4742], ["Ga", 0.6667, 0.3333, 0.4742], ["Ga", 0.8333, 0.6667, 0.4742], ["Ga", 0.8333, 0.1667, 0.4742], ["N", 0.1667, 0.6667, 0.4609], ["N", 0.3333, 1.0, 0.4609], ["N", 0.1667, 0.1667, 0.4609], ["N", 0.3333, 0.5, 0.4609], ["N", 0.5, 0.8333, 0.4609], ["N", 0.5, 0.3333, 0.4609], ["N", 0.6667, 0.6667, 0.4609], ["N", 0.8333, 1.0, 0.4609], ["N", 0.6667, 0.1667, 0.4609], ["N", 0.8333, 0.5, 0.4609], ["N", 0.0, 0.8333, 0.4609], ["N", 1.0, 0.3333, 0.4609], ["Ga", 0.1667, 0.6667, 0.4203], ["Ga", 0.3333, 1.0, 0.4203], ["Ga", 0.1667, 0.1667, 0.4203], ["Ga", 0.3333, 0.5, 0.4203], ["Ga", 0.5, 0.8333, 0.4203], ["Ga", 0.5, 0.3333, 0.4203], ["Ga", 0.6667, 0.6667, 0.4203], ["Ga", 0.8333, 1.0, 0.4203], ["Ga", 0.6667, 0.1667, 0.4203], ["Ga", 0.8333, 0.5, 0.4203], ["Ga", 0.0, 0.8333, 0.4203], ["Ga", 1.0, 0.3333, 0.4203], ["N", 0.0, 0.5, 0.407], ["N", 0.1667, 0.8333, 0.407], ["N", 0.0, 0.0, 0.407], ["N", 0.1667, 0.3333, 0.407], ["N", 0.3333, 0.6667, 0.407], ["N", 0.3333, 0.1667, 0.407], ["N", 0.5, 0.5, 0.407], ["N", 0.6667, 0.8333, 0.407], ["N", 0.5, 0.0, 0.407], ["N", 0.6667, 0.3333, 0.407], ["N", 0.8333, 0.6667, 0.407], ["N", 0.8333, 0.1667, 0.407], ["Ga", 0.0, 0.5, 0.3664], ["Ga", 0.1667, 0.8333, 0.3664], ["Ga", 0.0, 0.0, 0.3664], ["Ga", 0.1667, 0.3333, 0.3664], ["Ga", 0.3333, 0.6667, 0.3664], ["Ga", 0.3333, 0.1667, 0.3664], ["Ga", 0.5, 0.5, 0.3664], ["Ga", 0.6667, 0.8333, 0.3664], ["Ga", 0.5, 0.0, 0.3664], ["Ga", 0.6667, 0.3333, 0.3664], ["Ga", 0.8333, 0.6667, 0.3664], ["Ga", 0.8333, 0.1667, 0.3664], ["N", 0.1667, 0.6667, 0.3532], ["N", 0.3333, 1.0, 0.3532], ["N", 0.1667, 0.1667, 0.3532], ["N", 0.3333, 0.5, 0.3532], ["N", 0.5, 0.8333, 0.3532], ["N", 0.5, 0.3333, 0.3532], ["N", 0.6667, 0.6667, 0.3532], ["N", 0.8333, 1.0, 0.3532], ["N", 0.6667, 0.1667, 0.3532], ["N", 0.8333, 0.5, 0.3532], ["N", 0.0, 0.8333, 0.3532], ["N", 1.0, 0.3333, 0.3532], ["H", 0.3333, 1.0, 0.332], ["H", 0.1667, 0.1667, 0.332], ["H", 0.3333, 0.5, 0.332], ["H", 0.5, 0.8333, 0.332], ["H", 0.6667, 0.6667, 0.332], ["H", 0.6667, 0.1667, 0.332], ["H", 0.8333, 0.5, 0.332], ["H", 0.0, 0.8333, 0.332], ["H", 1.0, 0.3333, 0.332], ["Ga", 0.9983, 0.4953, 0.0007], ["Ga", 0.1599, 0.8236, 0.9986], ["Ga", 0.9947, 0.991, 0.0002], ["Ga", 0.1623, 0.3218, 0.0025], ["Ga", 0.3314, 0.6593, 0.0018], ["Ga", 0.3281, 0.1606, 0.0017], ["Ga", 0.5007, 0.4981, 0.998], ["Ga", 0.6666, 0.8387, 0.9993], ["Ga", 0.4836, 0.9859, 0.9956], ["Ga", 0.6641, 0.3369, 0.9979], ["Ga", 0.8309, 0.6681, 0.9996], ["Ga", 0.8244, 0.1601, 0.0045], ["N", 0.1626, 0.6579, 0.0143], ["N", 0.3262, 0.9915, 0.0131], ["N", 0.1603, 0.158, 0.0155], ["N", 0.3313, 0.4907, 0.0128], ["N", 0.4982, 0.8316, 0.013], ["N", 0.4979, 0.3306, 0.0129], ["N", 0.6642, 0.6688, 0.0129], ["N", 0.8336, 0.0003, 0.0149], ["N", 0.6559, 0.1617, 0.0111], ["N", 0.8349, 0.5013, 0.0129], ["N", 0.9975, 0.8262, 0.0136], ["N", 0.9955, 0.3284, 0.0136], ["Ga", 0.1659, 0.6662, 0.0541], ["Ga", 0.3324, 0.9982, 0.0532], ["Ga", 0.1658, 0.1648, 0.0547], ["Ga", 0.3343, 0.499, 0.0536], ["Ga", 0.5006, 0.8344, 0.0533], ["Ga", 0.4998, 0.3334, 0.0533], ["Ga", 0.6662, 0.6672, 0.0532], ["Ga", 0.8339, 0.9992, 0.0547], ["Ga", 0.6626, 0.1657, 0.0531], ["Ga", 0.8338, 0.501, 0.0535], ["Ga", 0.0002, 0.8321, 0.0536], ["Ga", 0.0001, 0.3337, 0.0546], ["N", 0.0, 0.5, 0.0671], ["N", 0.1667, 0.8333, 0.0671], ["N", 0.0, 0.0, 0.0671], ["N", 0.1667, 0.3333, 0.0671], ["N", 0.3333, 0.6667, 0.0671], ["N", 0.3333, 0.1667, 0.0671], ["N", 0.5, 0.5, 0.0671], ["N", 0.6667, 0.8333, 0.0671], ["N", 0.5, 0.0, 0.0671], ["N", 0.6667, 0.3333, 0.0671], ["N", 0.8333, 0.6667, 0.0671], ["N", 0.8333, 0.1667, 0.0671], ["Ga", 0.0, 0.5, 0.1077], ["Ga", 0.1667, 0.8333, 0.1077], ["Ga", 0.0, 0.0, 0.1077], ["Ga", 0.1667, 0.3333, 0.1077], ["Ga", 0.3333, 0.6667, 0.1077], ["Ga", 0.3333, 0.1667, 0.1077], ["Ga", 0.5, 0.5, 0.1077], ["Ga", 0.6667, 0.8333, 0.1077], ["Ga", 0.5, 0.0, 0.1077], ["Ga", 0.6667, 0.3333, 0.1077], ["Ga", 0.8333, 0.6667, 0.1077], ["Ga", 0.8333, 0.1667, 0.1077], ["N", 0.1667, 0.6667, 0.121], ["N", 0.3333, 1.0, 0.121], ["N", 0.1667, 0.1667, 0.121], ["N", 0.3333, 0.5, 0.121], ["N", 0.5, 0.8333, 0.121], ["N", 0.5, 0.3333, 0.121], ["N", 0.6667, 0.6667, 0.121], ["N", 0.8333, 1.0, 0.121], ["N", 0.6667, 0.1667, 0.121], ["N", 0.8333, 0.5, 0.121], ["N", 0.0, 0.8333, 0.121], ["N", 1.0, 0.3333, 0.121], ["Ga", 0.1667, 0.6667, 0.1616], ["Ga", 0.3333, 1.0, 0.1616], ["Ga", 0.1667, 0.1667, 0.1616], ["Ga", 0.3333, 0.5, 0.1616], ["Ga", 0.5, 0.8333, 0.1616], ["Ga", 0.5, 0.3333, 0.1616], ["Ga", 0.6667, 0.6667, 0.1616], ["Ga", 0.8333, 1.0, 0.1616], ["Ga", 0.6667, 0.1667, 0.1616], ["Ga", 0.8333, 0.5, 0.1616], ["Ga", 0.0, 0.8333, 0.1616], ["Ga", 1.0, 0.3333, 0.1616], ["N", 0.0, 0.5, 0.1749], ["N", 0.1667, 0.8333, 0.1749], ["N", 0.0, 0.0, 0.1749], ["N", 0.1667, 0.3333, 0.1749], ["N", 0.3333, 0.6667, 0.1749], ["N", 0.3333, 0.1667, 0.1749], ["N", 0.5, 0.5, 0.1749], ["N", 0.6667, 0.8333, 0.1749], ["N", 0.5, 0.0, 0.1749], ["N", 0.6667, 0.3333, 0.1749], ["N", 0.8333, 0.6667, 0.1749], ["N", 0.8333, 0.1667, 0.1749], ["Ga", 0.0, 0.5, 0.2155], ["Ga", 0.1667, 0.8333, 0.2155], ["Ga", 0.0, 0.0, 0.2155], ["Ga", 0.1667, 0.3333, 0.2155], ["Ga", 0.3333, 0.6667, 0.2155], ["Ga", 0.3333, 0.1667, 0.2155], ["Ga", 0.5, 0.5, 0.2155], ["Ga", 0.6667, 0.8333, 0.2155], ["Ga", 0.5, 0.0, 0.2155], ["Ga", 0.6667, 0.3333, 0.2155], ["Ga", 0.8333, 0.6667, 0.2155], ["Ga", 0.8333, 0.1667, 0.2155], ["N", 0.1667, 0.6667, 0.2287], ["N", 0.3333, 1.0, 0.2287], ["N", 0.1667, 0.1667, 0.2287], ["N", 0.3333, 0.5, 0.2287], ["N", 0.5, 0.8333, 0.2287], ["N", 0.5, 0.3333, 0.2287], ["N", 0.6667, 0.6667, 0.2287], ["N", 0.8333, 1.0, 0.2287], ["N", 0.6667, 0.1667, 0.2287], ["N", 0.8333, 0.5, 0.2287], ["N", 0.0, 0.8333, 0.2287], ["N", 1.0, 0.3333, 0.2287], ["H", 0.3333, 1.0, 0.2499], ["H", 0.1667, 0.1667, 0.2499], ["H", 0.3333, 0.5, 0.2499], ["H", 0.5, 0.8333, 0.2499], ["H", 0.6667, 0.6667, 0.2499], ["H", 0.6667, 0.1667, 0.2499], ["H", 0.8333, 0.5, 0.2499], ["H", 0.0, 0.8333, 0.2499], ["H", 1.0, 0.3333, 0.2499], ["N", 0.6962, 0.55, 0.9121], ["O", 0.9647, 0.5481, 0.6187], ["O", 0.6455, 0.1205, 0.7702], ["N", 0.5104, 0.723, 0.7131], ["O", 0.0301, 0.7046, 0.6669], ["N", 0.4673, 0.9623, 0.6223], ["Si", 0.2739, 0.9576, 0.7327], ["Al", 0.816, 0.3526, 0.705], ["Si", 0.7213, 0.0459, 0.7843], ["O", 0.5353, 0.5086, 0.9608], ["O", 0.7973, 0.3603, 0.7964], ["O", 0.569, 0.2966, 0.7569], ["N", 0.2692, 0.205, 0.6674], ["Si", 0.0685, 0.9509, 0.82], ["N", 0.2304, 0.525, 0.872], ["Si", 0.5269, 0.0519, 0.9337], ["O", 0.2458, 0.6902, 0.6895], ["Si", 0.285, 0.7667, 0.95], ["O", 0.3157, 0.6522, 0.9648], ["Al", 0.7565, 0.0316, 0.9335], ["O", 0.6729, 0.3831, 0.708], ["N", 0.6536, 0.9545, 0.8165], ["Al", 0.0488, 0.8031, 0.7683], ["O", 0.1729, 0.8365, 0.6179], ["O", 0.1565, 0.1418, 0.92], ["Si", 0.315, 0.3606, 0.6855], ["N", 0.4323, 0.3991, 0.7103], ["O", 0.8345, 0.3979, 0.9134], ["Si", 0.5963, 0.833, 0.8987], ["O", 0.9268, 0.178, 0.9269], ["Si", 0.1483, 0.4904, 0.7], ["O", 0.9615, 0.3866, 0.9577], ["N", 0.1742, 0.3076, 0.625], ["O", 0.6238, 0.3323, 0.88], ["Si", 0.2154, 0.117, 0.8544], ["N", 0.9971, 0.3749, 0.8418], ["Al", 0.001, 0.7156, 0.6332], ["N", 0.6004, 0.5407, 0.7482], ["Al", 0.3598, 0.7361, 0.7209], ["N", 0.6934, 0.1533, 0.9471], ["Si", 0.6373, 0.3346, 0.6543], ["N", 0.2596, 0.5379, 0.7283], ["Si", 0.7918, 0.8517, 0.6423], ["Si", 0.5392, 0.5452, 0.7795], ["Si", 0.9958, 0.4905, 0.748], ["O", 0.0215, 0.6394, 0.7576], ["Si", 0.445, 0.5307, 0.8311], ["O", 0.2832, 0.5994, 0.6176], ["N", 0.2339, 0.2826, 0.7627], ["Si", 0.2583, 0.5923, 0.8378], ["Si", 0.1985, 0.834, 0.8329], ["Si", 0.3515, 0.1204, 0.6826], ["N", 0.3172, 0.1168, 0.6184], ["O", 0.6529, 0.6909, 0.795], ["N", 0.892, 0.2352, 0.6223], ["N", 0.1949, 0.9872, 0.7593], ["N", 0.4076, 0.3518, 0.9042], ["Si", 0.4675, 0.2441, 0.8924], ["N", 0.4253, 0.6818, 0.8269], ["Si", 0.7012, 0.2892, 0.7694], ["Si", 0.0481, 0.3169, 0.9406], ["Si", 0.7672, 0.467, 0.8921], ["N", 0.887, 0.5535, 0.8681], ["N", 0.752, 0.8784, 0.9125], ["Al", 0.2782, 0.2953, 0.801], ["N", 0.468, 0.4333, 0.8063], ["N", 0.0026, 0.4769, 0.712], ["Al", 0.5366, 0.5314, 0.8947], ["O", 0.8026, 0.6848, 0.9606], ["Si", 0.2821, 0.5776, 0.9049], ["Si", 0.1375, 0.3587, 0.8549], ["Si", 0.5509, 0.5662, 0.6504], ["N", 0.1925, 0.411, 0.9199], ["Si", 0.5687, 0.3964, 0.7299], ["Al", 0.9307, 0.4014, 0.6416], ["Si", 0.2219, 0.4368, 0.7587], ["O", 0.653, 0.312, 0.6213], ["N", 0.1378, 0.9349, 0.8521], ["N", 0.2835, 0.9513, 0.6674], ["Al", 0.8286, 0.8472, 0.9444], ["N", 0.6734, 0.7268, 0.6648], ["N", 0.8957, 0.8212, 0.7586], ["Si", 0.6387, 0.8105, 0.6924], ["O", 0.3688, 0.1627, 0.8663], ["Si", 0.1713, 0.7898, 0.6843], ["Si", 0.793, 0.3301, 0.9436], ["Si", 0.6784, 0.5273, 0.947], ["Si", 0.3207, 0.9728, 0.633], ["O", 0.0342, 0.0767, 0.7324], ["Si", 0.2342, 0.2895, 0.9035], ["O", 0.5683, 0.952, 0.9142], ["O", 0.6059, 0.4603, 0.6576], ["N", 0.3784, 0.4989, 0.6609], ["O", 0.1633, 0.3498, 0.6917], ["N", 0.997, 0.9727, 0.9615], ["Si", 0.2231, 0.179, 0.634], ["N", 0.1444, 0.6563, 0.8375], ["O", 0.1028, 0.4676, 0.6567], ["N", 0.1002, 0.831, 0.8049], ["O", 0.5695, 0.8614, 0.8669], ["O", 0.5112, 0.1937, 0.6685], ["N", 0.8922, 0.9088, 0.8158], ["Si", 0.5046, 0.8538, 0.8358], ["O", 0.2626, 0.7046, 0.9176], ["O", 0.8735, 0.7733, 0.6243], ["Al", 0.4587, 0.5589, 0.7298], ["N", 0.6822, 0.8841, 0.6201], ["O", 0.4675, 0.6568, 0.9053], ["Si", 0.5861, 0.9346, 0.6393], ["N", 0.7112, 0.4023, 0.961], ["O", 0.0505, 0.0639, 0.6181], ["O", 0.8315, 0.2022, 0.6945], ["N", 0.3203, 0.1154, 0.7169], ["O", 0.4665, 0.1317, 0.9151], ["O", 0.5289, 0.5501, 0.8592], ["O", 0.3762, 0.8929, 0.8342], ["O", 0.8245, 0.3567, 0.7452], ["O", 0.1446, 0.7595, 0.9627], ["Si", 0.1928, 0.1277, 0.7447], ["N", 0.4199, 0.936, 0.9578], ["Si", 0.877, 0.9449, 0.7394], ["Si", 0.8033, 0.054, 0.6853], ["O", 0.2906, 0.154, 0.9652], ["N", 0.1592, 0.2315, 0.8709], ["Si", 0.8297, 0.0172, 0.822], ["N", 0.7604, 0.9418, 0.765], ["N", 0.627, 0.9467, 0.6727], ["N", 0.8954, 0.0293, 0.6573], ["O", 0.7974, 0.3775, 0.6649], ["O", 0.395, 0.5569, 0.7681], ["O", 0.1414, 0.8363, 0.7135], ["Si", 0.9816, 0.1585, 0.6334], ["Al", 0.948, 0.3415, 0.8029], ["N", 0.1799, 0.1325, 0.8201], ["N", 0.2504, 0.4283, 0.8266], ["N", 0.7931, 0.9303, 0.708], ["N", 0.8832, 0.1552, 0.8017], ["Si", 0.1421, 0.1167, 0.9525], ["O", 0.1172, 0.2593, 0.9651], ["N", 0.073, 0.4286, 0.7718], ["Si", 0.7939, 0.8259, 0.7842], ["Si", 0.9945, 0.523, 0.8521], ["Si", 0.243, 0.4805, 0.6407], ["O", 0.7196, 0.9043, 0.9637], ["O", 0.5484, 0.5734, 0.6168], ["O", 0.3722, 0.8874, 0.7347]]}, "definitions": "The barrier for holes is the channel's valence edge less the insulator's, and that for electrons is the insulator's conduction edge less the channel's. By our own rule, the glass's valence edge passes over one filled level for every 20 anions, which in oxides usually puts it 0.2 to 0.7 eV under the highest, and with nitrogen can put it further. Its conduction edge passes over up to as many empty levels that are spread over fewer than ten atoms.", "run_times": ["r²SCAN and HSE06 on the channel's crystal (4 atoms): 11 s on 16 vCPUs (Intel Xeon).", "melt, quench and vibrations of the glass with PET-MAD, 6 runs (126 atoms): 1,090 to 1,171 s each on 4 vCPUs (Intel Xeon).", "r²SCAN relaxation of the glass in the DFT code, 5 runs (126 atoms): 115 to 308 s each on 16 vCPUs (AMD EPYC, Intel Xeon).", "levels of the glass in the DFT code, once with HSE06 and twice with dielectric-dependent PBE0, 5 runs (126 atoms): 149 to 231 s each on 16 vCPUs (AMD EPYC).", "r²SCAN relaxation of the glass in the DFT code, with no result: 765 s on 16 vCPUs (Intel Xeon).", "melt and quench of the insulator on the channel with PET-MAD, 10 runs (314 atoms): 1,015 to 2,697 s each on 16 vCPUs (AMD EPYC, Intel Xeon).", "r²SCAN relaxation of the stack in the DFT code, 10 runs (404 atoms): 300 to 1,037 s each on 16 vCPUs (AMD EPYC, Intel Xeon)."]}